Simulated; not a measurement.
{"formula": "Ca3Zn", "space_group": "Pnma", "property": "relaxed structure and formation energy", "method": {"name": "r²SCAN", "program": "dft", "known_error": "On alloys and other crystals with few anions or none in our tests, it missed measured formation enthalpies by 0.05 eV per atom and volumes by 1.5% on average. Its competing phases and elements may have used any of our builds. Put on one zero, their energies agreed within 0.13 meV per atom in nine of ten, but about one magnetic run in fifty ended in another state."}, "notes": ["A learned potential took the relaxation's first steps, and DFT finished it. No distortion of lower symmetry was looked for, except any that an order of spins or orbitals brings, so the crystal may be unstable against one.", "The hull is built from a list of measured and predicted phases of these elements, in the same method. Most of those were relaxed by a learned potential and then loosely by DFT, which in a few left the potential's cell as it was.", "The states at the Fermi level are averaged over about 0.1 eV.", "A label such as Ca1 counts that element's sites, in the structure's order.", "The formation energy is relative to fcc Ca and hcp Zn."], "values": {"formation_energy_eV_per_atom": -0.123, "energy_above_hull_meV_per_atom": 5, "cohesive_energy_eV_per_atom": 2.05, "band_gap_eV": 0.0, "states_at_fermi_level_per_eV_per_atom": 0.93, "unenhanced_sommerfeld_coefficient_mJ_per_K2_per_mol_of_atoms": 2.2, "density_g_per_cm3": 2.24, "volume_Å3_per_atom": 34.41, "magnetic_order": "none", "dimensions_of_bonding": 3, "is_polar": false, "nearest_neighbours_Å": {"Ca–Zn": 3.05}, "neighbours": {"Ca1": "2 Zn at 3.05 and 3.10 Å (139° apart) and 8 Ca at 3.86 to 3.96 Å", "Ca2": "3 Zn (1 at 3.11, 1 at 3.16 and 1 at 3.55 Å, the nearest two 99° apart) and 8 Ca at 3.77 to 3.96 Å", "Zn": "8 Ca (6 at 3.05 to 3.16 and 2 at 3.55 Å)"}, "lowest_mixture_of_other_formulas": [{"formula": "Ca2Zn", "space_group": "I4/mmm", "share_of_atoms": 0.75, "formation_energy_eV_per_atom": -0.171, "structure_is_by_analogy": true}, {"formula": "Ca", "share_of_atoms": 0.25}], "energy_above_that_mixture_meV_per_atom": 5}, "measured": ["Measured on Ca3Zn (Re3B type, Cmcm): density 2.2 g/cm³ (X-ray density, X-ray diffraction)."], "structure": {"cell": {"a": 7.916, "b": 10.221, "c": 6.805}, "sites": [["Ca", "4c", 0.0335, 0.25, 0.1371], ["Ca", "8d", 0.1772, 0.0625, 0.66], ["Zn", "4c", 0.381, 0.25, 0.9435]], "relaxed_in": "r²SCAN", "before_relaxation": {"source": "a guess, made by putting other elements into another crystal's structure, and relaxing or resizing it with learned potentials", "space_group": "Pnma", "cell": {"a": 7.872, "b": 10.148, "c": 6.84}, "sites": [["Ca", "4c", 0.0334, 0.25, 0.1358], ["Ca", "8d", 0.1765, 0.0625, 0.6625], ["Zn", "4c", 0.3818, 0.25, 0.9511]]}}, "notes_on_the_results": {"notes": ["Another structure of this formula, one from the Materials Project in space group Cmcm, lies 2 meV per atom below the crystal, which counts as a tie, and has nearly the same volume.", "The relaxed crystal is itself among the listed phases, one built by analogy with a form of Ca₃Hg.", "No moments survive from a start with parallel spins."]}, "run_times": {"relaxation_and_ground_state": ["The learned potential PET-MAD, first guess at the structure, which DFT may not use (16 atoms): 20 s on 4 vCPUs (Intel Xeon).", "r²SCAN single point, 2 runs (16 atoms): 10 s (72 k-points, light settings) and 78 s (24 k-points, spin-polarised) on 4 vCPUs (AMD EPYC).", "r²SCAN single point, 2 runs (16 atoms): 12 s (160 k-points) and 29 s (72 k-points, spin-polarised, light settings) on 16 vCPUs (AMD EPYC).", "r²SCAN relaxation (16 atoms, 72 k-points, 5 steps): 17 s on 16 vCPUs (AMD EPYC).", "r²SCAN single point with band energies (16 atoms, 90 k-points, bands at 111 k-points): 15 s on 16 vCPUs (AMD EPYC).", "Together these used 27 vCPU-minutes."]}}